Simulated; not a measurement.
{"formula": "Cs2VCl4F2", "space_group": "C2/m", "property": "relaxed structure and formation energy", "method": {"name": "r²SCAN+U+rVV10 (U = 1 eV on V)", "program": "dft", "known_error": "On oxides and halides with a U in our tests, it missed measured formation enthalpies by 0.03 eV per atom and volumes by 2% on average. Its competing phases and elements may have used any of our builds. Put on one zero, their energies agreed within 0.13 meV per atom in nine of ten, but about one magnetic run in fifty ended in another state."}, "notes": ["A learned potential took the relaxation's first steps, and DFT finished it. No distortion of lower symmetry was looked for, except any that an order of spins or orbitals brings, so the crystal may be unstable against one.", "The hull is built from a list of measured and predicted phases of these elements, in the same method. Most of those were relaxed by a learned potential and then loosely by DFT, which in a few left the potential's cell as it was.", "The energies of the metals with a U, and of O₂, F₂ and Cl₂, each have a shift that is fitted to measured formation enthalpies.", "In our tests on fluorides of Cr and Co, the method favoured the metal's higher valence by about 0.2 eV per metal atom, which bears on the energy above the hull.", "The formation energy is relative to bcc Cs, V's fitted energy, Cl₂'s fitted energy and F₂'s fitted energy.", "Our list of phases has no other structure of this formula, so none was compared.", "Its gap is called direct or indirect in the zone of the magnetic cell, which is twice as large as the crystal's primitive cell and folds its bands.", "In our tests on five chlorides and bromides, the gap in r²SCAN with a U was up to 1.5 eV too narrow. We have tested no fluoride, whose gap may be several eV too narrow.", "r²SCAN+U+rVV10 can choose the wrong magnetic order, or give one to a crystal that really has none.", "A U can give moments to a compound with one d electron that really has none, as it does the metal SrVO₃, and VO₂, whose ions really pair."], "caution": "Some of these results are doubtful; see the notes after them.", "structure": {"cell": {"a": 12.121, "b": 7.087, "c": 7.148, "beta": 126.51}, "sites": [["Cs", "4i", 0.2492, 0, 0.7784], ["V", "2a", 0, 0, 0], ["Cl", "8j", 0.0186, 0.2346, 0.2507], ["F", "4i", 0.1816, 0, 0.1536]], "relaxed_in": "r²SCAN+U+rVV10 (U = 1 eV on V)", "before_relaxation": {"source": "a calculated one, made by putting other elements into a structure from the Materials Project or the Crystallography Open Database and relaxing it with the learned potential PET-OMat", "space_group": "C2/m", "cell": {"a": 12.388, "b": 7.515, "c": 7.428, "beta": 126.08}, "sites": [["Cs", "4i", 0.2507, 0, 0.7705], ["V", "2a", 0, 0, 0], ["Cl", "8j", 0.015, 0.2244, 0.2406], ["F", "4i", 0.1809, 0, 0.1525]]}}, "values": {"formation_energy_eV_per_atom": -2.291, "energy_above_hull_meV_per_atom": 0, "band_gap_eV": 1.65, "gap_is_direct": true, "least_direct_gap_eV": 1.65, "density_g_per_cm3": 3.34, "volume_Å3_per_atom": 27.42, "magnetic_order": "antiferromagnetic", "kind_of_order_is_decided_in_this_method": true, "net_moment_μB_per_formula_unit": 0.0, "dimensions_of_bonding": 3, "is_polar": false, "nearest_neighbours_Å": {"V–F": 1.78, "V–Cl": 2.35, "Cs–F": 3.24}, "neighbours": {"Cs": "3 F (1 at 3.24 and 2 at 3.61 Å) and 8 Cl at 3.49 to 3.54 Å [1 more F at 4.03 Å]", "V": "2 F at 1.78 Å (180° apart) and 4 Cl at 2.35 Å [VF₂Cl₄ octahedron]", "Cl": "1 V at 2.35 Å and 4 Cs at 3.49 to 3.54 Å", "F": "1 V at 1.78 Å and 3 Cs (1 at 3.24 and 2 at 3.61 Å)"}, "lowest_mixture_of_other_formulas": [{"formula": "Cs2VCl6", "space_group": "I4/mmm", "share_of_atoms": 0.667, "formation_energy_eV_per_atom": -1.831, "structure_is_from": "the Materials Project"}, {"formula": "Cs2VF6", "space_group": "Cmcm", "share_of_atoms": 0.333, "formation_energy_eV_per_atom": -3.2, "structure_is_from": "the Materials Project"}], "energy_above_that_mixture_meV_per_atom": -3}, "notes_on_the_results": {"notes": ["The lowest orders that were compared lie within 1 meV per magnetic atom of each other, so in this method the crystal would order only below about 10 K, if at all, unless other pairs of spins couple more strongly.", "Occupations of the d shells' natural orbitals, out of 1 for each spin, with U = 1 eV on V: V, majority 0.99, 0.36, 0.35, 0.20 × 2 and minority 0.35, 0.30, 0.16 × 2, 0.11.", "The electrons with a U may settle in several states, and this is the lowest that a search found in this cell."]}, "run_times": {"relaxation_and_ground_state": ["r²SCAN+U+rVV10 single point, 11 runs: from 5 s (9 atoms, 3×3×3 k-mesh, light settings) to 11 s (18 atoms, 18 k-points, spin-polarised, light settings) on 4 vCPUs (AMD EPYC), summing to 91 s.", "r²SCAN+U+rVV10 single point, 7 runs (spin-polarised): from 6 s (18 atoms, 18 k-points, light settings) to 17 s (18 atoms, 90 k-points) on 16 vCPUs, summing to 66 s.", "r²SCAN+U+rVV10 search for the lowest filling of the orbitals, 2 runs (spin-polarised, light settings): 21 s (18 atoms, 6 k-points) and 64 s (9 atoms, 2×2×2 k-mesh) on 4 vCPUs (AMD EPYC).", "r²SCAN+U+rVV10 relaxation (9 atoms, 36 k-points, spin-polarised, 6 steps): 9 s on 16 vCPUs (AMD EPYC).", "r²SCAN+U+rVV10 single point with band energies, 2 runs (18 atoms, 90 k-points, spin-polarised): 30 s (bands at 15 k-points) and 38 s (bands at 88 k-points) on 16 vCPUs (Intel Xeon).", "Together these used 50 vCPU-minutes."]}}